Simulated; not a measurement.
{"property": "migration barrier, by several methods", "host": "MoS2", "host_structure": "bulk 2H", "defect": "interstitial H", "charge": -1, "unpaired_electrons": 0, "definition": "The highest point of the lowest path that was found on which the guest can travel without end in at least one direction, counted from the defect's lowest form (a form is a relaxed local minimum), at a fixed charge and spin. As for diffusion in equilibrium, the path needn't pass through that form, though a guest that starts there has to get out of it first. The guest may take a host atom's site while that atom stays beside it (within 3.3 Å for the lowest form, unless the path has a lower one, and about 4.7 Å on the way, or 0.3 Å more in the larger cell). It leaves out the energy to form the defect, and any trapping at others. That path is r²SCAN's, for travel within the (0 0 1) plane. A rough first look in r²SCAN tried the charges +1 and −1. This one was taken as the lowest of those over part of the gap. It needn't be the stable one at a given Fermi level.", "in_every_method": "The structures are r²SCAN's, in fixed supercells on the host's measured lattice (Physical Review B 65, 092105, 2002), and the other methods' values are at those. A method shares the doubts of those that it builds on. There is no zero-point, thermal or spin–orbit term, and the two functionals have no added dispersion term. The values are for supercells with no spin polarisation, and a state with opposite moments on two parts of the defect can be lower. A charged cell has a uniform background, and no correction, which would nearly cancel in a barrier.", "check_against_measurements": "Only the two functionals were set against measurements of anything like this defect. The search can miss a lower form or path, which no later method would mend, and a measured barrier can include trapping or be along a harder direction.", "methods": [{"method": "r²SCAN", "program": "dft", "how": "Plane-wave PAW DFT, on the host's measured lattice (Physical Review B 65, 092105, 2002), with the supercell fixed and all atoms free, but for one far atom in each layer, whose two coordinates along the layer were fixed to keep the layers in register. Forms were relaxed from many starts and joined by climbing-image elastic bands, in r²SCAN at 420 eV, in 72 sites with one mean-value k-point. The search then went on from its low forms and hops in 192 sites with one mean-value k-point. In all it took 95 relaxations and 56 bands in r²SCAN. r²SCAN's barrier is from single points on the deciding structures, at 520 eV with 2×2×2 k-points. Those runs were made earlier, and aren't among the times below.", "known_error": "It missed 10 loosely measured barriers of interstitials, most in nitrides, by 0.43 eV on average (at worst 1.15 too low).", "barrier_eV": 0.29}, {"method": "HSE06", "program": "dft", "how": "r²SCAN's value, plus the change from r²SCAN to HSE06 in self-consistent single points, in 72 sites at 520 eV with one mean-value k-point.", "known_error": "With its own structures it did about as well as r²SCAN on those.", "barrier_eV": 0.47}, {"method": "RPA+ on r²SCAN's orbitals", "program": "dft", "how": "r²SCAN's value, plus the change from r²SCAN to exact exchange with random-phase correlation and a local short-range correction, evaluated once on r²SCAN's orbitals. That is for the whole cell of 72 sites at 500 eV, without the cores' correlation, at the one k-point (½, ½, 0).", "known_error": "It wasn't checked on this sort of defect, and was no nearer than r²SCAN to other guests' measured barriers. Another k-point moved its change by up to 0.24 eV in a test with a small gap, and by 0.03 or less in four others.", "doubts": ["Some of these results are doubtful; see the notes after them."], "barrier_eV": 0.39, "each_run_with_its_scf": ["28.5 minutes on 32 vCPUs, with 23 GiB", "29.1 minutes on 32 vCPUs, with 23 GiB"], "notes_on_the_results": {"doubts": ["r²SCAN's gap at that k-point is only 0.48 eV in one structure, and the RPA is unsure at small gaps."]}}, {"method": "RPA+ on HSE06's orbitals", "program": "dft", "how": "HSE06's value, plus the change from HSE06 to exact exchange with random-phase correlation and a local short-range correction, evaluated once on HSE06's orbitals. That is for the whole cell of 72 sites at 500 eV, without the cores' correlation, at the one k-point (½, ½, 0).", "known_error": "It wasn't checked on this sort of defect, and was no nearer than r²SCAN to other guests' measured barriers. Other k-points moved its change by up to 0.05 eV in five hops in Si and Ge.", "doubts": ["Some of these results are doubtful; see the notes after them."], "barrier_eV": 0.38, "each_run_with_its_scf": ["30.7 minutes on 32 vCPUs, with 29 GiB", "32.7 minutes on 32 vCPUs, with 29 GiB"], "notes_on_the_results": {"doubts": ["The program warned of gap_may_close, as given below."]}}, {"method": "CCSD(T) embedded in RPA+", "program": "dft", "how": "The value in RPA+ on HSE06's orbitals, plus the change when coupled cluster with singles, doubles and perturbative triples replaces it for 56 electrons on and around 1 H and 7 S, in the same cell and at the same k-point. It keeps about 8 to 11 virtual natural orbitals for each occupied one, with an MP2 correction for more. The rest of the crystal stays in RPA+.", "known_error": "It wasn't checked on this sort of defect, and was no nearer than r²SCAN to other guests' measured barriers. A larger region or more virtual orbitals moved it by up to 0.03 eV in five simple closed-shell hops.", "doubts": ["Some of these results are doubtful; see the notes after them."], "barrier_eV": 0.36, "each_run_with_its_scf_and_rpa": ["70.2 minutes on 32 vCPUs, with 38 GiB", "84.4 minutes on 32 vCPUs, with 39 GiB"], "notes_on_the_results": {"doubts": ["The program warned of gap_may_close, as given below."]}}], "warnings_in_those_runs": {"gap_may_close": "In an SCF for embedding: The band gap may be spurious or overestimated because this calculation uses exact exchange with too few k-points.", "correlation_precision": "With these settings, the correlated method runs partly below double precision."}, "structures": {"about": "r²SCAN's places in the smaller cell, in Å, of the atoms near the change, at the minimum and then at the saddle, where like atoms are paired by nearness. The saddle needn't lie beside the minimum, so the arrows needn't show a single hop, and an atom's periodic image may be nearer to the guest than the place that is shown. A star marks CCSD(T)'s region.", "unit_cell_ang": [[3.169, 0.0, 0.0], [-1.585, 2.744, 0.0], [0.0, 0.0, 12.324]], "supercell_ang": [[9.507, 5.489, 0.0], [0.0, -10.978, 0.0], [0.0, 0.0, -12.324]], "atoms": ["H* 0.00 0.00 0.00 → -0.71 -0.84 0.30", "S* 0.01 -1.12 -0.89 → -0.04 -1.25 -1.00", "S* -1.58 -0.36 1.99 → -1.56 -0.37 1.97", "S* -1.57 1.48 -1.07 → -1.57 1.47 -1.08", "S* 1.60 1.49 -1.07 → 1.60 1.47 -1.07", "S* 1.59 -0.36 1.99 → 1.58 -0.36 1.99", "S* -3.16 -1.30 -1.07 → -3.16 -1.29 -1.07", "S* 0.01 -3.11 1.99 → 0.00 -3.11 2.00", "Mo -1.55 -0.36 -2.59 → -1.56 -0.37 -2.63", "Mo 1.58 -0.36 -2.59 → 1.57 -0.39 -2.62", "S 0.01 2.38 1.99 → 0.01 2.38 1.99"]}, "run_times": ["r²SCAN single point, in the DFT code, 2 runs (73 atoms): 11 to 12 s each on 16 vCPUs (AMD EPYC).", "HSE06 single point, in the DFT code, 2 runs (73 atoms): 57 to 66 s each on 16 vCPUs (AMD EPYC).", "RPA+ single point on r²SCAN's orbitals, in the DFT code, 2 runs (73 atoms): 1,711 to 1,747 s each on 32 vCPUs (AMD EPYC).", "RPA+ single point on HSE06's orbitals, in the DFT code, 2 runs (73 atoms): 1,842 to 1,966 s each on 32 vCPUs (AMD EPYC).", "CCSD(T) within RPA+ single point on HSE06's orbitals, in the DFT code, 2 runs (73 atoms): 4,210 to 5,068 s each on 32 vCPUs (AMD EPYC)."]}